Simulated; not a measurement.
{"fragment": "Ni(CH2CHCH2)Cp", "formula": "NiC8H10", "abbreviations": {"Cp": "cyclopentadienyl, C5H5"}, "face": "Ni₂Al₃(10-11)", "about": "Part of a network of reactions for the thermal atomic layer deposition of Ni2Al3 on itself. The slab was cut from the crystal at rev-vdW-DF2's lattice (a = 4.023, c = 4.895 Å), and is 8.5 Å thick, with its lowest 56% of atoms held and Al outermost. In rev-vdW-DF2 it had the lowest surface energy of 27 endings of 9 low-index faces that aren't polar, each in its smallest cell, at chemical potentials midway between those of the film's equilibria with its two neighbouring solids. In rev-vdW-DF2's tests of this slab with Cl, CO and an adatom, a finer k-mesh than the energies' moved an energy of adsorption by up to 0.01 eV (0.9%), a wider cell (where the site was the same) by 0.01 eV (0.9%), and more held layers by 0.04 eV (2.9%), where the percentages are of those energies' mean size.", "method": "Plane-wave PAW DFT. rev-vdW-DF2 made the structures and vibrations, from starts that learned potentials proposed, and r²SCAN+rVV10, optB88-vdW and RPBE are single points on those structures. optB88-vdW is close kin to rev-vdW-DF2, so their agreement shows little, and RPBE has no dispersion, so it binds large fragments too weakly. A star marks what is adsorbed. Each fragment is alone in its cell on a clean face, where a film that grows is crowded and rough. Energies are electronic, with no zero-point energy unless they say so. The slab is Al60Ni30, with its lowest 50 atoms held, in a cell of 1.21 nm² by 27.5 Å, with a dipole correction. Its k-mesh is 2×2 shifted for structures and 3×3 for energies, which are extrapolated from a Gaussian smearing of 0.2 eV. Each energy had a search for lower electronic states. rev-vdW-DF2's also tested for a magnet, and the other methods have spin only where it found one. Free molecules and solids were relaxed in rev-vdW-DF2 too, in cells and meshes of their own, and each method has one cutoff for them and the slab. Atoms count as bonded within 1.22 times the sum of their covalent radii plus 0.1 Å, and hollows of different stacking aren't told apart. Wavenumbers are with the slab held still, so by the reduced mass the stretch of a bond to one of its atoms is too low, by up to about half where that atom is much the lighter.", "search": "The learned potential PET-MAD relaxed 112 starts, which were made by bringing the free molecule down onto the face, so a form that lies behind a barrier isn't among them. It then tried 96 changes to the lowest. Another learned potential relaxed 144 more starts. DFT relaxed 5 of the proposed structures. Its metal stayed off the slab. ", "known_errors": ["Against 9 binding energies of H, O and small molecules on Ru, Rh and Ir, derived from measurements, the mean absolute error was 0.33 eV (29% of the mean size) in rev-vdW-DF2, 0.49 (43%) in r²SCAN+rVV10, 0.33 (29%) in optB88-vdW and 0.29 (25%) in RPBE. In rev-vdW-DF2, all of them were too strong. RPBE's error is mostly that of NH₃ and two alkanes, which it binds too weakly or not at all. In rev-vdW-DF2, 7 differences between them of over 0.2 eV (0.61 on average) were 25% off, and 100% had the right sign. So rev-vdW-DF2 missed our pass mark (0.2 eV and 25%, with differences under 50% off and 85% right in sign). Trends between faces are barely tested. No measured case had a halogen, a precursor or a large ligand, or was on Mo or a compound.", "In all 26 whole reactions that were checked against tabulated enthalpies (of metal halides, carbonyls and RuO₄), all four methods put the way from the gaseous precursor to the film too far uphill, by a mean 1.6 to 1.9 eV a molecule (47% to 57% of the mean size). Their spread doesn't show this error, and how it's shared among the steps is unknown.", "A random 75 early fragments were searched again, about three times as hard and from another seed. In rev-vdW-DF2 that found a state over 0.1 eV lower (3% of a mean formation energy) in 6 of them, by at most 0.8 eV. The larger ones among them had had about 50 to 65 starts on PET-MAD, where later ones have 112."], "adsorption_energy_eV": {"reaction": "Ni(CH2CHCH2)Cp(g) → Ni(CH2CHCH2)(Cp)*", "rev-vdW-DF2": -1.16, "r²SCAN+rVV10": -1.26, "optB88-vdW": -1.27, "RPBE": -0.37, "range": "0.90 eV, 89% of their mean size (0.11 eV without RPBE)", "signs": "agree"}, "formation_energy_eV": {"reaction": "Ni(solid) + 8 CH4(g) → Ni(CH2CHCH2)(Cp)* + 11 H2(g)", "rev-vdW-DF2": 8.65, "r²SCAN+rVV10": 9.64, "optB88-vdW": 8.53, "RPBE": 10.26, "range": "1.73 eV, 19% of their mean size (1.11 eV without RPBE)", "signs": "agree"}, "desorption": {"about": "Whole, by detailed balance with an ideal gas, assuming that every collision sticks with no barrier, on 15 sites a nm². It may react sooner. The adsorbate's atoms vibrate harmonically on a rigid slab, with imaginary modes and those under 50 cm⁻¹ raised to that, which understates the entropy of what is loosely bound.", "°C": [200, 300, 400], "rev-vdW-DF2_zero_point_change_on_adsorbing_eV": -0.05, "free_energy_of_adsorption_at_10_Pa_eV": {"rev-vdW-DF2": [0.14, 0.41, 0.68], "r²SCAN+rVV10": [0.03, 0.31, 0.58], "optB88-vdW": [0.03, 0.31, 0.58]}, "log10_rate_constant_per_s": {"rev-vdW-DF2": [5.3, 7.4, 8.8], "r²SCAN+rVV10": [4.1, 6.5, 8.0], "optB88-vdW": [4.1, 6.4, 8.0], "range": [1.2, 1.0, 0.8]}, "unbound_at_this_structure_or_too_weakly_bound_for_a_rate_in": ["RPBE"]}, "in_rev-vdW-DF2": {"bonded": "C to 1 Al (×2)", "bonds_to_the_slab_Å": {"C2–Al(s)": [2.05], "C7–Al(s)": [2.07]}, "own_bonds_Å": {"Ni1–C5": 1.94, "C2–C5": 1.49, "Ni1–C7": 2.04, "C5–C7": 1.48, "Ni1–H8": 1.76, "C7–H8": 1.16, "Ni1–C10": 2.1, "Ni1–C12": 2.17, "C10–C12": 1.42, "Ni1–C14": 2.13, "C12–C14": 1.43, "Ni1–C16": 2.11, "C14–C16": 1.43, "Ni1–C18": 2.05, "C10–C18": 1.44, "C16–C18": 1.43}, "bader_charge_e": -1.18, "bader_charges_e": {"Ni1": 0.53, "C2": -0.58, "C5": -0.1, "C7": -0.65, "C10": -0.11, "C12": -0.1, "C14": -0.12, "C16": -0.11, "C18": -0.12}, "work_function_eV": {"clean": 3.87, "with_it": 4.07}, "moment_of_the_cell_μB": 0.3, "largest_move_of_a_slab_atom_Å": 0.36, "wavenumbers_cm-1": "29 43 45 64 90 101 123 188 216 253 295 345 384 446 507 551 570 586 643 707 749 761 789 812 814 841 857 859 886 942 984 993 997 1023 1035 1041 1107 1127 1184 1241 1293 1321 1326 1340 1382 1398 1412 2413 2880 2949 2975 2990 3127 3130 3142 3144 3154", "poses_and_their_eV_above_it_on_the_structures_mesh": [["C to 1 Al (×2)", 0.0], ["C to 1 Al (×2)", 0.04]], "structure_Å": "Ni1 0.00 0.00 4.09; C2 2.01 0.82 2.24; H3 2.16 -0.28 2.32; H4 2.84 1.31 2.78; C5 0.69 1.24 2.78; H6 0.64 2.30 3.06; C7 -0.58 0.69 2.27; H8 -0.74 -0.43 2.55; H9 -1.48 1.28 2.53; C10 0.03 0.58 6.11; H11 0.01 1.60 6.47; C12 -1.09 -0.28 5.94; H13 -2.13 -0.02 6.12; C14 -0.62 -1.53 5.45; H15 -1.23 -2.39 5.20; C16 0.81 -1.48 5.36; H17 1.46 -2.28 5.04; C18 1.21 -0.16 5.74; H19 2.23 0.21 5.77; Al(s) 2.18 1.13 0.22; Al(s) -0.68 0.36 0.22"}, "run_times": ["a search for a fragment's poses with the learned potential PET-MAD (109 atoms): 1,379 s on 16 vCPUs (Intel Xeon).", "relaxations with a learned potential, and not DFT (109 atoms): 36 s on one shared H100.", "rev-vdW-DF2 relaxation of a slab, 6 runs (90 to 109 atoms): 31 to 1,588 s each on 16 vCPUs (AMD EPYC, Intel Xeon).", "rev-vdW-DF2 single point on a slab, with a search for lower electronic states, 2 runs (90 atoms): 22 to 587 s each on 16 vCPUs (AMD EPYC, Intel Xeon).", "r²SCAN+rVV10 single point on a slab, with a search for lower electronic states (90 atoms): 209 s on 16 vCPUs (Intel Xeon).", "optB88-vdW single point on a slab, with a search for lower electronic states (90 atoms): 123 s on 16 vCPUs (Intel Xeon).", "RPBE single point on a slab, with a search for lower electronic states (90 atoms): 205 s on 16 vCPUs (Intel Xeon).", "rev-vdW-DF2 single point on a slab, with a search for lower electronic states (109 atoms): 182 s on 32 vCPUs (AMD EPYC).", "rev-vdW-DF2 force constants of an adsorbate by finite differences in the DFT code, 4 runs (109 atoms): 889 to 1,483 s each on 16 vCPUs (AMD EPYC, Intel Xeon).", "r²SCAN+rVV10 single point on a slab, with a search for lower electronic states (109 atoms): 253 s on 32 vCPUs (AMD EPYC).", "optB88-vdW single point on a slab, with a search for lower electronic states (109 atoms): 152 s on 32 vCPUs (AMD EPYC).", "RPBE single point on a slab, with a search for lower electronic states (109 atoms): 115 s on 32 vCPUs (AMD EPYC)."]}